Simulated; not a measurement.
{"series": "Permittivity and gap: anatase TiO₂ with n times 1 B for Ti and 1 F for O, in the lowest arrangement found, stress-free", "what_changes": "the share", "about": "These values are gathered from the members' own records, and the series may have further members that aren't given here. A pair of members is compared in the methods that have both. The methods disagree on it if two put it in opposite orders, each by more than any stated margin, and it's otherwise too close to tell if one is within that margin. Signs are counted likewise. A percentage is null where the mean size is within the margin. Agreement between methods doesn't show that they're right.", "quantities": [{"quantity": "1000 over the mean static permittivity", "methods_and_checks": [{"for": ["n = 0"], "about": "DFT in VASP at 0 K, in small ordered cells, from structures that the learned potential PET-MAD proposed. Each functional has its own relaxations. A ferroelectric cell's permittivity is that of one frozen domain. So a dopant or strain that makes it more polar can lower it here, and yet raise it at room temperature, by bringing the Curie point nearer. No such permittivity has a check against measurements. Of the checks against measurements that bear on such cells, r²SCAN+rVV10 passed 1 and missed 2, as the members' records say."}, {"for": ["n = 1 in 16 formula units, Ti₁₅BO₃₁F", "n = 1 in 8 formula units, Ti₇BO₁₅F"], "about": "DFT in VASP at 0 K, in small ordered cells, from structures that the learned potential PET-MAD proposed. Each functional has its own relaxations. A ferroelectric cell's permittivity is that of one frozen domain. So a dopant or strain that makes it more polar can lower it here, and yet raise it at room temperature, by bringing the Curie point nearer. No such permittivity has a check against measurements. Of the checks against measurements that bear on such cells, r²SCAN+rVV10 passed 1 and missed 3, as the members' records say. It missed the check of changes with doping and alloying. A doped cell is one arrangement in one shape of cell, either of which can decide the sign of a change."}], "members": [{"member": "n = 0", "r²SCAN+rVV10": 21.0, "PBEsol": 19.3, "LDA": 22.4}, {"member": "n = 1 in 16 formula units, Ti₁₅BO₃₁F", "note": "By formal charges, its ions' shifts give a polarisation in µC/cm² of 11.2 in r²SCAN+rVV10, 11 in PBEsol and 11.4 in the LDA. Its own record lists a doubt.", "r²SCAN+rVV10": 23.5, "PBEsol": 21.5, "LDA": 25.4}, {"member": "n = 1 in 8 formula units, Ti₇BO₁₅F", "note": "By formal charges, its ions' shifts give a polarisation in µC/cm² of 22.2 in r²SCAN+rVV10, 21.9 in PBEsol and 22.6 in the LDA. Its own record lists a doubt.", "r²SCAN+rVV10": 27.8, "PBEsol": 25.5, "LDA": 29.8}], "agreement": {"margin": 0.4, "all methods": {"on_each_member's_sign": {"agree": 3, "disagree": 0}, "on_each_pair's_order": {"agree": 3, "disagree": 0}}, "PBEsol against r²SCAN+rVV10": {"on_each_member's_sign": {"agree": 3, "disagree": 0}, "on_each_pair's_order": {"agree": 3, "disagree": 0}, "mean_difference": -2.0, "mean_absolute_difference_as_percent_of_the_mean_size": 8.3, "mean_absolute_difference_in_changes_between_members_as_percent_of_their_mean_size": 8.8}, "LDA against r²SCAN+rVV10": {"on_each_member's_sign": {"agree": 3, "disagree": 0}, "on_each_pair's_order": {"agree": 3, "disagree": 0}, "mean_difference": 1.77, "mean_absolute_difference_as_percent_of_the_mean_size": 7.3, "mean_absolute_difference_in_changes_between_members_as_percent_of_their_mean_size": 8.8}}}, {"quantity": "the permittivity between fields of ±1 MV/cm along the most polarisable axis", "methods_and_checks": [{"for": ["n = 0"], "about": "DFT in VASP at 0 K, in small ordered cells, from structures that the learned potential PET-MAD proposed. Each functional has its own relaxations. Of the checks against measurements that bear on such cells, r²SCAN+rVV10 passed none and missed 1, as the members' records say."}, {"for": ["n = 1 in 16 formula units, Ti₁₅BO₃₁F", "n = 1 in 8 formula units, Ti₇BO₁₅F"], "about": "DFT in VASP at 0 K, in small ordered cells, from structures that the learned potential PET-MAD proposed. Each functional has its own relaxations. Of the checks against measurements that bear on such cells, r²SCAN+rVV10 passed none and missed 1, as the members' records say. A doped cell is one arrangement in one shape of cell, either of which can decide the sign of a change."}], "members": [{"member": "n = 0", "r²SCAN+rVV10": 57.3, "PBEsol": 62.6, "LDA": 53.1}, {"member": "n = 1 in 16 formula units, Ti₁₅BO₃₁F", "note": "Its own record lists a doubt.", "r²SCAN+rVV10": 53.6, "PBEsol": 58.7, "LDA": 48.4}, {"member": "n = 1 in 8 formula units, Ti₇BO₁₅F", "note": "Its own record lists a doubt.", "r²SCAN+rVV10": 46.9, "PBEsol": 51.2, "LDA": 42.7}], "agreement": {"margin": 1.6, "all methods": {"on_each_member's_sign": {"agree": 3, "disagree": 0}, "on_each_pair's_order": {"agree": 3, "disagree": 0}}, "PBEsol against r²SCAN+rVV10": {"on_each_member's_sign": {"agree": 3, "disagree": 0}, "on_each_pair's_order": {"agree": 3, "disagree": 0}, "mean_difference": 4.9, "mean_absolute_difference_as_percent_of_the_mean_size": 9.3, "mean_absolute_difference_in_changes_between_members_as_percent_of_their_mean_size": 9.6}, "LDA against r²SCAN+rVV10": {"on_each_member's_sign": {"agree": 3, "disagree": 0}, "on_each_pair's_order": {"agree": 3, "disagree": 0}, "mean_difference": -4.53, "mean_absolute_difference_as_percent_of_the_mean_size": 8.6, "mean_absolute_difference_in_changes_between_members_as_percent_of_their_mean_size": 9.6}}}, {"quantity": "the gap, in eV", "methods_and_checks": [{"for": ["n = 0"], "about": "DFT in VASP at 0 K, in small ordered cells, from structures that the learned potential PET-MAD proposed. Each functional has its own relaxations, but for the hybrids and any G₀W₀, which are on the r²SCAN+rVV10 structures. Of the checks against measurements that bear on such cells, HSE06 passed 1 and missed none, as the members' records say."}, {"for": ["n = 1 in 16 formula units, Ti₁₅BO₃₁F", "n = 1 in 8 formula units, Ti₇BO₁₅F"], "about": "DFT in VASP at 0 K, in small ordered cells, from structures that the learned potential PET-MAD proposed. Each functional has its own relaxations, but for the hybrids and any G₀W₀, which are on the r²SCAN+rVV10 structures. Of the checks against measurements that bear on such cells, HSE06 passed 1 and missed none, as the members' records say. A doped cell is one arrangement in one shape of cell, either of which can decide the sign of a change."}], "members": [{"member": "n = 0", "r²SCAN+rVV10": 2.55, "PBEsol": 2.14, "LDA": 2.11, "HSE06": 3.69, "dielectric-dependent hybrid": 3.5, "G₀W₀": 3.91}, {"member": "n = 1 in 16 formula units, Ti₁₅BO₃₁F", "note": "Its own record lists a doubt.", "r²SCAN+rVV10": 2.59, "PBEsol": 2.2, "LDA": 2.16, "HSE06": 3.75, "dielectric-dependent hybrid": 3.66}, {"member": "n = 1 in 8 formula units, Ti₇BO₁₅F", "note": "Its own record lists a doubt.", "r²SCAN+rVV10": 2.61, "PBEsol": 2.21, "LDA": 2.17, "HSE06": 3.78, "dielectric-dependent hybrid": 3.81}], "agreement": {"margin": 0.02, "all methods": {"on_each_member's_sign": {"agree": 3, "disagree": 0}, "on_each_pair's_order": {"agree": 2, "disagree": 0, "too_close_to_tell": 1}}, "PBEsol against r²SCAN+rVV10": {"on_each_member's_sign": {"agree": 3, "disagree": 0}, "on_each_pair's_order": {"agree": 2, "disagree": 0, "too_close_to_tell": 1}, "mean_difference": -0.4, "mean_absolute_difference_as_percent_of_the_mean_size": 15.5, "mean_absolute_difference_in_changes_between_members_as_percent_of_their_mean_size": 33.3}, "LDA against r²SCAN+rVV10": {"on_each_member's_sign": {"agree": 3, "disagree": 0}, "on_each_pair's_order": {"agree": 2, "disagree": 0, "too_close_to_tell": 1}, "mean_difference": -0.437, "mean_absolute_difference_as_percent_of_the_mean_size": 16.9, "mean_absolute_difference_in_changes_between_members_as_percent_of_their_mean_size": 16.7}, "HSE06 against r²SCAN+rVV10": {"on_each_member's_sign": {"agree": 3, "disagree": 0}, "on_each_pair's_order": {"agree": 2, "disagree": 0, "too_close_to_tell": 1}, "mean_difference": 1.16, "mean_absolute_difference_as_percent_of_the_mean_size": 44.8, "mean_absolute_difference_in_changes_between_members_as_percent_of_their_mean_size": 50.0}, "dielectric-dependent hybrid against r²SCAN+rVV10": {"on_each_member's_sign": {"agree": 3, "disagree": 0}, "on_each_pair's_order": {"agree": 2, "disagree": 0, "too_close_to_tell": 1}, "mean_difference": 1.07, "mean_absolute_difference_as_percent_of_the_mean_size": 41.5, "mean_absolute_difference_in_changes_between_members_as_percent_of_their_mean_size": 416.7}}}]}